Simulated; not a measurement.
{"series": "Core levels after adsorption of Pt(MeCp)Me3 on α-Al₂O₃(0001)", "what_changes": "how the surface is ended", "about": "These values are gathered from the members' own records, and the series may have further members that aren't given here. A pair of members is compared in the methods that have both. The methods disagree on it if two put it in opposite orders, each by more than any stated margin, and it's otherwise too close to tell if one is within that margin. Signs are counted likewise. A percentage is null where the mean size is within the margin. Agreement between methods doesn't show that they're right.", "quantities": [{"quantity": "Pt 4f7/2 binding energy from the clean face's vacuum level, in eV", "methods_and_checks": ["Plane-wave PAW DFT in VASP 6.6.1, as the difference of total energies with and without a core hole, corrected on a surface for the hole's periodic images. Each functional takes the same structure, which r²SCAN+rVV10 in our DFT code relaxed, mostly from a learned potential's proposal. Each element's binding energies are tied to one measured line, so the functionals' agreement on their size shows little, and it's their changes between members that test them. The runs have a frozen core, and on our test molecules r²SCAN's 2p shifts of Al, Si, P and S were on average 6 to 7% larger than all-electron PySCF's, by up to 0.6 eV, and some metals' were off by as large a share or more. A small shift whose initial- and final-state parts nearly cancel can be off by a larger one. A member with unlike atoms of an element gives the sort that its note names. Unless the quantity names an element, that atom can be of another element from one member to the next, as the one that binds comes first. Outside metals each face has its own zero, its vacuum level, so a change of binding energy between faces includes that of their potentials, and spectra wouldn't show it as it stands. Members can differ in their site and coverage, and their own records have the known errors."], "members": [{"member": "bare α-Al₂O₃(0001)", "note": "4f7/2 of Pt in Pt(MeCp)Me3, bonded to 8 C; its sort is unchecked against measurements", "r²SCAN": 79.15, "HSE06": 79.15, "PBEsol": 78.81}, {"member": "hydroxylated α-Al₂O₃(0001), with 15.3 bridging OH per nm²", "note": "4f7/2 of Pt in Pt(MeCp)Me3 (which has no bond to the surface), bonded to 8 C; its sort is unchecked against measurements", "r²SCAN": 78.27, "HSE06": 78.27, "PBEsol": 77.94}], "agreement": {"margin": 0.1, "all methods": {"on_each_member's_sign": {"agree": 2, "disagree": 0}, "on_each_pair's_order": {"agree": 1, "disagree": 0}}, "HSE06 against r²SCAN": {"on_each_member's_sign": {"agree": 2, "disagree": 0}, "on_each_pair's_order": {"agree": 1, "disagree": 0}, "mean_difference": 0.0, "mean_absolute_difference_as_percent_of_the_mean_size": 0.0, "mean_absolute_difference_in_changes_between_members_as_percent_of_their_mean_size": 0.0}, "PBEsol against r²SCAN": {"on_each_member's_sign": {"agree": 2, "disagree": 0}, "on_each_pair's_order": {"agree": 1, "disagree": 0}, "mean_difference": -0.335, "mean_absolute_difference_as_percent_of_the_mean_size": 0.4, "mean_absolute_difference_in_changes_between_members_as_percent_of_their_mean_size": 1.1}}}, {"quantity": "shift from free Pt(MeCp)Me3's Pt bonded to 8 C, in eV", "methods_and_checks": ["Plane-wave PAW DFT in VASP 6.6.1, as the difference of total energies with and without a core hole, corrected on a surface for the hole's periodic images. Each functional takes the same structure, which r²SCAN+rVV10 in our DFT code relaxed, mostly from a learned potential's proposal. Each element's binding energies are tied to one measured line, so the functionals' agreement on their size shows little, and it's their changes between members that test them. The runs have a frozen core, and on our test molecules r²SCAN's 2p shifts of Al, Si, P and S were on average 6 to 7% larger than all-electron PySCF's, by up to 0.6 eV, and some metals' were off by as large a share or more. A small shift whose initial- and final-state parts nearly cancel can be off by a larger one. A member with unlike atoms of an element gives the sort that its note names. Unless the quantity names an element, that atom can be of another element from one member to the next, as the one that binds comes first. Outside metals each face has its own zero, its vacuum level, so a change of binding energy between faces includes that of their potentials, and spectra wouldn't show it as it stands. Members can differ in their site and coverage, and their own records have the known errors."], "members": [{"member": "bare α-Al₂O₃(0001)", "note": "4f7/2 of Pt in Pt(MeCp)Me3, bonded to 8 C; counted from free Pt(MeCp)Me3's Pt bonded to 8 C; its sort is unchecked against measurements", "r²SCAN": 0.16, "HSE06": 0.16, "PBEsol": 0.11}, {"member": "hydroxylated α-Al₂O₃(0001), with 15.3 bridging OH per nm²", "note": "4f7/2 of Pt in Pt(MeCp)Me3 (which has no bond to the surface), bonded to 8 C; counted from free Pt(MeCp)Me3's Pt bonded to 8 C; its sort is unchecked against measurements", "r²SCAN": -0.72, "HSE06": -0.73, "PBEsol": -0.76}], "agreement": {"margin": 0.1, "all methods": {"on_each_member's_sign": {"agree": 2, "disagree": 0}, "on_each_pair's_order": {"agree": 1, "disagree": 0}}, "HSE06 against r²SCAN": {"on_each_member's_sign": {"agree": 2, "disagree": 0}, "on_each_pair's_order": {"agree": 1, "disagree": 0}, "mean_difference": -0.005, "mean_absolute_difference_as_percent_of_the_mean_size": 1.1, "mean_absolute_difference_in_changes_between_members_as_percent_of_their_mean_size": 1.1}, "PBEsol against r²SCAN": {"on_each_member's_sign": {"agree": 2, "disagree": 0}, "on_each_pair's_order": {"agree": 1, "disagree": 0}, "mean_difference": -0.045, "mean_absolute_difference_as_percent_of_the_mean_size": 10.2, "mean_absolute_difference_in_changes_between_members_as_percent_of_their_mean_size": 1.1}}}, {"quantity": "C 1s binding energy from the clean face's vacuum level, in eV", "methods_and_checks": ["Plane-wave PAW DFT in VASP 6.6.1, as the difference of total energies with and without a core hole, corrected on a surface for the hole's periodic images. Each functional takes the same structure, which r²SCAN+rVV10 in our DFT code relaxed, mostly from a learned potential's proposal. Each element's binding energies are tied to one measured line, so the functionals' agreement on their size shows little, and it's their changes between members that test them. The runs have a frozen core, and on our test molecules r²SCAN's 2p shifts of Al, Si, P and S were on average 6 to 7% larger than all-electron PySCF's, by up to 0.6 eV, and some metals' were off by as large a share or more. A small shift whose initial- and final-state parts nearly cancel can be off by a larger one. A member with unlike atoms of an element gives the sort that its note names. Unless the quantity names an element, that atom can be of another element from one member to the next, as the one that binds comes first. Outside metals each face has its own zero, its vacuum level, so a change of binding energy between faces includes that of their potentials, and spectra wouldn't show it as it stands. Members can differ in their site and coverage, and their own records have the known errors."], "members": [{"member": "bare α-Al₂O₃(0001)", "note": "1s of C in Pt(MeCp)Me3, bonded to H, 2 C and Pt, and to Al of the surface; its sort is unchecked against measurements", "r²SCAN": 290.11, "HSE06": 290.19, "PBEsol": 290.21}, {"member": "hydroxylated α-Al₂O₃(0001), with 15.3 bridging OH per nm²", "note": "1s of C in Pt(MeCp)Me3 (which has no bond to the surface), bonded to H, 2 C and Pt; its sort is unchecked against measurements", "r²SCAN": 289.29, "HSE06": 289.38, "PBEsol": 289.38}], "agreement": {"margin": 0.1, "all methods": {"on_each_member's_sign": {"agree": 2, "disagree": 0}, "on_each_pair's_order": {"agree": 1, "disagree": 0}}, "HSE06 against r²SCAN": {"on_each_member's_sign": {"agree": 2, "disagree": 0}, "on_each_pair's_order": {"agree": 1, "disagree": 0}, "mean_difference": 0.085, "mean_absolute_difference_as_percent_of_the_mean_size": 0.0, "mean_absolute_difference_in_changes_between_members_as_percent_of_their_mean_size": 1.2}, "PBEsol against r²SCAN": {"on_each_member's_sign": {"agree": 2, "disagree": 0}, "on_each_pair's_order": {"agree": 1, "disagree": 0}, "mean_difference": 0.095, "mean_absolute_difference_as_percent_of_the_mean_size": 0.0, "mean_absolute_difference_in_changes_between_members_as_percent_of_their_mean_size": 1.2}}}, {"quantity": "shift from free Pt(MeCp)Me3's C bonded to H, 2 C and Pt, in eV", "methods_and_checks": ["Plane-wave PAW DFT in VASP 6.6.1, as the difference of total energies with and without a core hole, corrected on a surface for the hole's periodic images. Each functional takes the same structure, which r²SCAN+rVV10 in our DFT code relaxed, mostly from a learned potential's proposal. Each element's binding energies are tied to one measured line, so the functionals' agreement on their size shows little, and it's their changes between members that test them. The runs have a frozen core, and on our test molecules r²SCAN's 2p shifts of Al, Si, P and S were on average 6 to 7% larger than all-electron PySCF's, by up to 0.6 eV, and some metals' were off by as large a share or more. A small shift whose initial- and final-state parts nearly cancel can be off by a larger one. A member with unlike atoms of an element gives the sort that its note names. Unless the quantity names an element, that atom can be of another element from one member to the next, as the one that binds comes first. Outside metals each face has its own zero, its vacuum level, so a change of binding energy between faces includes that of their potentials, and spectra wouldn't show it as it stands. Members can differ in their site and coverage, and their own records have the known errors."], "members": [{"member": "bare α-Al₂O₃(0001)", "note": "1s of C in Pt(MeCp)Me3, bonded to H, 2 C and Pt, and to Al of the surface; counted from free Pt(MeCp)Me3's C bonded to H, 2 C and Pt (the one at 289.97 eV in r²SCAN, 1.43, 1.43 and 2.33 Å from its heavy neighbours); its sort is unchecked against measurements", "r²SCAN": 0.14, "HSE06": 0.13, "PBEsol": 0.11}, {"member": "hydroxylated α-Al₂O₃(0001), with 15.3 bridging OH per nm²", "note": "1s of C in Pt(MeCp)Me3 (which has no bond to the surface), bonded to H, 2 C and Pt; counted from free Pt(MeCp)Me3's C bonded to H, 2 C and Pt (the one at 289.97 eV in r²SCAN, 1.43, 1.43 and 2.33 Å from its heavy neighbours); its sort is unchecked against measurements. Of its like atoms that share a line, only the one with the hole gives the shift. They differ in the gas, so a step to another member can include a change of atom.", "r²SCAN": -0.68, "HSE06": -0.68, "PBEsol": -0.72}], "agreement": {"margin": 0.1, "all methods": {"on_each_member's_sign": {"agree": 2, "disagree": 0}, "on_each_pair's_order": {"agree": 1, "disagree": 0}}, "HSE06 against r²SCAN": {"on_each_member's_sign": {"agree": 2, "disagree": 0}, "on_each_pair's_order": {"agree": 1, "disagree": 0}, "mean_difference": -0.005, "mean_absolute_difference_as_percent_of_the_mean_size": 1.2, "mean_absolute_difference_in_changes_between_members_as_percent_of_their_mean_size": 1.2}, "PBEsol against r²SCAN": {"on_each_member's_sign": {"agree": 2, "disagree": 0}, "on_each_pair's_order": {"agree": 1, "disagree": 0}, "mean_difference": -0.035, "mean_absolute_difference_as_percent_of_the_mean_size": 8.5, "mean_absolute_difference_in_changes_between_members_as_percent_of_their_mean_size": 1.2}}}, {"quantity": "shift from free Pt(MeCp)Me3's C bonded to 3 C and Pt, in eV", "methods_and_checks": ["Plane-wave PAW DFT in VASP 6.6.1, as the difference of total energies with and without a core hole, corrected on a surface for the hole's periodic images. Each functional takes the same structure, which r²SCAN+rVV10 in our DFT code relaxed, mostly from a learned potential's proposal. Each element's binding energies are tied to one measured line, so the functionals' agreement on their size shows little, and it's their changes between members that test them. The runs have a frozen core, and on our test molecules r²SCAN's 2p shifts of Al, Si, P and S were on average 6 to 7% larger than all-electron PySCF's, by up to 0.6 eV, and some metals' were off by as large a share or more. A small shift whose initial- and final-state parts nearly cancel can be off by a larger one. A member with unlike atoms of an element gives the sort that its note names. Unless the quantity names an element, that atom can be of another element from one member to the next, as the one that binds comes first. Outside metals each face has its own zero, its vacuum level, so a change of binding energy between faces includes that of their potentials, and spectra wouldn't show it as it stands. Members can differ in their site and coverage, and their own records have the known errors."], "members": [{"member": "bare α-Al₂O₃(0001)", "note": "1s of C in Pt(MeCp)Me3, bonded to 3 C and Pt; counted from free Pt(MeCp)Me3's C bonded to 3 C and Pt; its sort is unchecked against measurements", "r²SCAN": 0.08, "HSE06": 0.1, "PBEsol": 0.02}, {"member": "hydroxylated α-Al₂O₃(0001), with 15.3 bridging OH per nm²", "note": "1s of C in Pt(MeCp)Me3 (which has no bond to the surface), bonded to 3 C and Pt; counted from free Pt(MeCp)Me3's C bonded to 3 C and Pt; its sort is unchecked against measurements", "r²SCAN": -0.83, "HSE06": -0.83, "PBEsol": -0.87}], "agreement": {"margin": 0.1, "all methods": {"on_each_member's_sign": {"agree": 1, "disagree": 0, "too_close_to_tell": 1}, "on_each_pair's_order": {"agree": 1, "disagree": 0}}, "HSE06 against r²SCAN": {"on_each_member's_sign": {"agree": 1, "disagree": 0, "too_close_to_tell": 1}, "on_each_pair's_order": {"agree": 1, "disagree": 0}, "mean_difference": 0.01, "mean_absolute_difference_as_percent_of_the_mean_size": 2.2, "mean_absolute_difference_in_changes_between_members_as_percent_of_their_mean_size": 2.2}, "PBEsol against r²SCAN": {"on_each_member's_sign": {"agree": 1, "disagree": 0, "too_close_to_tell": 1}, "on_each_pair's_order": {"agree": 1, "disagree": 0}, "mean_difference": -0.05, "mean_absolute_difference_as_percent_of_the_mean_size": 11.0, "mean_absolute_difference_in_changes_between_members_as_percent_of_their_mean_size": 2.2}}}, {"quantity": "shift from free Pt(MeCp)Me3's C bonded to 3 H and Pt, in eV", "methods_and_checks": ["Plane-wave PAW DFT in VASP 6.6.1, as the difference of total energies with and without a core hole, corrected on a surface for the hole's periodic images. Each functional takes the same structure, which r²SCAN+rVV10 in our DFT code relaxed, mostly from a learned potential's proposal. Each element's binding energies are tied to one measured line, so the functionals' agreement on their size shows little, and it's their changes between members that test them. The runs have a frozen core, and on our test molecules r²SCAN's 2p shifts of Al, Si, P and S were on average 6 to 7% larger than all-electron PySCF's, by up to 0.6 eV, and some metals' were off by as large a share or more. A small shift whose initial- and final-state parts nearly cancel can be off by a larger one. A member with unlike atoms of an element gives the sort that its note names. Unless the quantity names an element, that atom can be of another element from one member to the next, as the one that binds comes first. Outside metals each face has its own zero, its vacuum level, so a change of binding energy between faces includes that of their potentials, and spectra wouldn't show it as it stands. Members can differ in their site and coverage, and their own records have the known errors."], "members": [{"member": "bare α-Al₂O₃(0001)", "note": "1s of C in Pt(MeCp)Me3, bonded to 3 H and Pt; counted from free Pt(MeCp)Me3's C bonded to 3 H and Pt; its sort is unchecked against measurements", "r²SCAN": 0.14, "HSE06": 0.14, "PBEsol": 0.09}, {"member": "hydroxylated α-Al₂O₃(0001), with 15.3 bridging OH per nm²", "note": "1s of C in Pt(MeCp)Me3 (which has no bond to the surface), bonded to 3 H and Pt; counted from free Pt(MeCp)Me3's C bonded to 3 H and Pt; its sort is unchecked against measurements", "r²SCAN": -0.66, "HSE06": -0.66, "PBEsol": -0.7}], "agreement": {"margin": 0.1, "all methods": {"on_each_member's_sign": {"agree": 1, "disagree": 0, "too_close_to_tell": 1}, "on_each_pair's_order": {"agree": 1, "disagree": 0}}, "HSE06 against r²SCAN": {"on_each_member's_sign": {"agree": 2, "disagree": 0}, "on_each_pair's_order": {"agree": 1, "disagree": 0}, "mean_difference": 0.0, "mean_absolute_difference_as_percent_of_the_mean_size": 0.0, "mean_absolute_difference_in_changes_between_members_as_percent_of_their_mean_size": 0.0}, "PBEsol against r²SCAN": {"on_each_member's_sign": {"agree": 1, "disagree": 0, "too_close_to_tell": 1}, "on_each_pair's_order": {"agree": 1, "disagree": 0}, "mean_difference": -0.045, "mean_absolute_difference_as_percent_of_the_mean_size": 11.2, "mean_absolute_difference_in_changes_between_members_as_percent_of_their_mean_size": 1.3}}}, {"quantity": "shift from free Pt(MeCp)Me3's C bonded to 3 H and C, in eV", "methods_and_checks": ["Plane-wave PAW DFT in VASP 6.6.1, as the difference of total energies with and without a core hole, corrected on a surface for the hole's periodic images. Each functional takes the same structure, which r²SCAN+rVV10 in our DFT code relaxed, mostly from a learned potential's proposal. Each element's binding energies are tied to one measured line, so the functionals' agreement on their size shows little, and it's their changes between members that test them. The runs have a frozen core, and on our test molecules r²SCAN's 2p shifts of Al, Si, P and S were on average 6 to 7% larger than all-electron PySCF's, by up to 0.6 eV, and some metals' were off by as large a share or more. A small shift whose initial- and final-state parts nearly cancel can be off by a larger one. A member with unlike atoms of an element gives the sort that its note names. Unless the quantity names an element, that atom can be of another element from one member to the next, as the one that binds comes first. Outside metals each face has its own zero, its vacuum level, so a change of binding energy between faces includes that of their potentials, and spectra wouldn't show it as it stands. Members can differ in their site and coverage, and their own records have the known errors."], "members": [{"member": "bare α-Al₂O₃(0001)", "note": "1s of C in Pt(MeCp)Me3, bonded to 3 H and C; counted from free Pt(MeCp)Me3's C bonded to 3 H and C; its sort is unchecked against measurements", "r²SCAN": -0.67, "HSE06": -0.67, "PBEsol": -0.71}, {"member": "hydroxylated α-Al₂O₃(0001), with 15.3 bridging OH per nm²", "note": "1s of C in Pt(MeCp)Me3 (which has no bond to the surface), bonded to 3 H and C; counted from free Pt(MeCp)Me3's C bonded to 3 H and C; its sort is unchecked against measurements", "r²SCAN": -1.0, "HSE06": -1.0, "PBEsol": -1.05}], "agreement": {"margin": 0.1, "all methods": {"on_each_member's_sign": {"agree": 2, "disagree": 0}, "on_each_pair's_order": {"agree": 1, "disagree": 0}}, "HSE06 against r²SCAN": {"on_each_member's_sign": {"agree": 2, "disagree": 0}, "on_each_pair's_order": {"agree": 1, "disagree": 0}, "mean_difference": 0.0, "mean_absolute_difference_as_percent_of_the_mean_size": 0.0, "mean_absolute_difference_in_changes_between_members_as_percent_of_their_mean_size": 0.0}, "PBEsol against r²SCAN": {"on_each_member's_sign": {"agree": 2, "disagree": 0}, "on_each_pair's_order": {"agree": 1, "disagree": 0}, "mean_difference": -0.045, "mean_absolute_difference_as_percent_of_the_mean_size": 5.4, "mean_absolute_difference_in_changes_between_members_as_percent_of_their_mean_size": 3.0}}}]}